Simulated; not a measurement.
{"formula": "Ba2MnReO6", "space_group": "Fm-3m", "property": "Bader charges", "method": {"name": "r²SCAN+U (U = 1.7 eV on Mn), with Bader's analysis of the density", "program": "our DFT code", "known_error": "In our tests on over 100 crystals, our DFT code's and VASP's mean charges of an element differed by 0.01 e in the median, and by about 0.3 e at most, in perchlorates, where our DFT code's match a calculation with all the electrons."}, "notes": ["A Bader charge is not an oxidation state: in a salt it's usually smaller, and in an alloy it also counts how the atoms share the space.", "Our own script averages the atoms' charges, and gives any maximum of the density on a bond between two like atoms of a non-metal or metalloid to those atoms.", "Electrons between the atoms, as in an electride, count as an atom's unless the density has a maximum there.", "The values leave out spin–orbit coupling.", "The remaining notes are on the crystal's structure and ground state.", "The magnetic orders were compared without spin–orbit coupling, which is strong on Re, and can change which is lowest.", "r²SCAN+U can choose the wrong magnetic order, or give one to a crystal that really has none."], "caution": "The crystal's structure or ground state is in some doubt; see the notes after the results.", "values": {"mean_charges_e": {"Ba": 1.6, "Mn": 1.56, "Re": 2.8, "O": -1.26}, "mean_basin_volumes_Å3": {"Ba": 21.5, "Mn": 9.4, "Re": 9.2, "O": 12.6}}, "structure": {"cell": {"a": 8.183}, "sites": [["Ba", "8c", 0.25, 0.25, 0.25], ["Mn", "4a", 0, 0, 0], ["Re", "4b", 0.5, 0.5, 0.5], ["O", "24e", 0.2652, 0, 0]], "relaxed_in": "r²SCAN+U (U = 1.7 eV on Mn)", "starting_structure": "a calculated one from the Materials Project"}, "ground_state": {"method": "r²SCAN+U", "program": "our DFT code", "energy_above_hull_meV_per_atom": 0, "magnetic_order": "ferrimagnetic"}, "notes_on_the_results": {"notes": ["The remaining notes are on the crystal's structure and ground state.", "The crystal comes out as a metal with its U, which suits insulators: a U favours moments, and an order of charges or orbitals that would open a gap can be missed."]}, "run_times": {"this_property": ["Our DFT code, r²SCAN+U single point with Bader charges (10 atoms, 9×9×9 k-mesh, spin-polarised): 35 s on 4 vCPUs (AMD EPYC)."]}}